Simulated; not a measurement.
{"formula": "La2Ge3Si", "space_group": "Imm2", "property": "Bader charges", "method": {"name": "r²SCAN, with Bader's analysis of the density", "program": "our DFT code", "known_error": "In our tests on over 100 crystals, our DFT code's and VASP's mean charges of an element differed by 0.01 e in the median, and by about 0.3 e at most, in perchlorates, where our DFT code's match a calculation with all the electrons."}, "notes": ["Sites are numbered by element in the order of the structure's list, and are given only where an element's atoms differ by 0.05 e or more.", "A Bader charge is not an oxidation state: in a salt it's usually smaller, and in an alloy it also counts how the atoms share the space.", "Our own script averages the atoms' charges, and gives any maximum of the density on a bond between two like atoms of a non-metal or metalloid to those atoms.", "Electrons between the atoms, as in an electride, count as an atom's unless the density has a maximum there."], "structure": {"cell": {"a": 4.319, "b": 4.33, "c": 15.114}, "sites": [["La", "2a", 0, 0, 0], ["La", "2b", 0, 0.5, 0.2507], ["Ge", "2a", 0, 0, 0.4126], ["Ge", "2a", 0, 0, 0.5827], ["Ge", "2b", 0, 0.5, 0.673], ["Si", "2b", 0, 0.5, 0.8342]], "relaxed_in": "r²SCAN", "starting_structure": "a calculated one from the Open Quantum Materials Database"}, "values": {"mean_charges_e": {"La": 1.48, "Ge": -0.79, "Si": -0.59}, "charges_of_unlike_sites_e": {"Ge1": -0.83, "Ge2": -0.75, "Ge3": -0.79}, "mean_basin_volumes_Å3": {"La": 23.3, "Ge": 24.1, "Si": 22.4}}, "ground_state": {"method": "r²SCAN", "program": "our DFT code", "energy_above_hull_meV_per_atom": 30, "magnetic_order": "none"}, "run_times": {"this_property": ["Our DFT code, r²SCAN single point with Bader charges (6 atoms, 720 k-points): 46 s on 4 vCPUs (AMD EPYC)."]}}